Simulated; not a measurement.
{"film": "HfN", "face": "HfN(100)", "precursor": "HfF4", "co_reactants": ["(CH3)2NNH2"], "about": "A calculated cycle of thermal atomic layer deposition (ALD), in growth on one face of the film itself, so it says nothing of nucleation on another material. Its values are calculated, and use a measurement only where they say so. The precursor and the process may never have been tried, and volatility wasn't calculated. * marks an adsorbed species, (g) a gas and (s) a solid. Formulas show which atoms are joined, and no multiple bonds.", "caveat": "In rev-vdW-DF2's tests of this slab with Cl, CO and an adatom, a finer k-mesh than the energies' moved an energy of adsorption by up to 0.02 eV (1.1%), a wider cell (where the site was the same) by 0.01 eV (0.6%), and more held layers by 0.07 eV (3.0%), where the percentages are of those energies' mean size. Its low work function can bring the program's warning of density in the vacuum, but 7.5 Å more vacuum moved the energies of NH₃, NH₂ and Br by at most 0.001 eV (0.1% of their binding). Vibrations are taken on a rigid slab, so by the reduced mass the stretch of a bond to one of its N, other than H's, can be a quarter or more too low.", "series": ["Thermal ALD on HfN(100) with (CH3)2NNH2, in which the metal's precursor changes", "Thermal ALD on HfN(100) from HfF4, in which the co-reactant changes", "Thermal ALD from HfF4 and (CH3)2NNH2, in which the film or its face changes"], "conditions": "HfF4 at 10 Pa for 2 s, then (CH3)2NNH2 at 100 Pa for 10 s, each followed by 5 s in vacuum. Single HfF4 units are in equilibrium with larger molecules, which are taken to land as such units with no barrier.", "method": {"slab": "The slab was cut from the crystal at rev-vdW-DF2's lattice (a = 4.529 Å), and is 6.9 Å thick, with its lowest 50% of atoms held and Hf and N outermost. In rev-vdW-DF2 it had the lowest surface energy of 6 endings with the film's own formula, of 6 low-index faces that aren't polar, each in its smallest cell.", "dft": "Plane-wave PAW DFT in our DFT code. Each adsorbed fragment and each step was calculated alone on a slab about 11 to 14 Å wide. Learned potentials proposed poses and paths, and rev-vdW-DF2 gave the structures and the adsorbates' harmonic vibrations. r²SCAN+rVV10, optB88-vdW and RPBE are single points on those. optB88-vdW is close kin to rev-vdW-DF2, so their agreement shows little. RPBE has no dispersion, and can leave a molecule unbound on those structures, which acts as a false barrier to its landing, so its kinetics means little for bulky precursors.", "network": "The steps were listed by rule: the loss of each ligand, the scissions of small fragments, chosen transfers of H and of ligands, and the ways to volatile products. A step outside that list may be faster. A metal complex or silane that any of our cycles doses is taken only in the pose in which it lands, even where a step makes it on the face. Some have a form that is lower by 0.2 to about 2 eV, so such a step can be far too slow. A larger ligand breaks down only by the one or two routes that a rough search with the learned potential PET-MAD found easiest, and takes H in one order. That choice matters: for one Ru precursor, adding other cycles' carbon fragments cut the growth 7 to 600 times, and the precursor's own deposition thousands of times. On a nitride the metal can also take one NH3, or a fragment of it, which may have fewer H as ligands leave. It keeps that while its other ligands leave in one assumed order. The metal and its N then join a nitride as at a kink, bare or with one adsorbed O, or in the further run with one halogen, and nitrides can grow in every run. No N bridges two adsorbed metal atoms, and the slab's own N can be bonded to, but leaves only by way of the solid. An amine or a hydrazine gives the metal N only by breaking on the face. For crowding, species with only N, H and the metal count as a co-reactant's, whichever reactant brought their N.", "rates": "Harmonic transition-state theory, on the adsorbates' own modes less a saddle's lowest, with those under 50 cm⁻¹ raised to that, and ideal gases with their full entropy. There's no tunnelling, and equivalent paths count once. Diffusion and a molecule's landing in its adsorbed state are assumed to have no barrier. An atom joins or leaves a solid, with no barrier, as a bare adatom. On a flat face a lone one usually lies well above the solid, so the last ligand may leave more easily at a real step or island. A metal atom can also do so with one of the face's O, as at a kink, and in a further run with one halogen. Either can give etching, which may or may not be real. Where DFT's layers of a compound film's own elements, or of Al or Zn, gather into islands, atoms also pass straight between those and the solids, which can speed etching as well as growth, though a step's values are a lone adatom's. Other atoms first have to leave theirs.", "simulation": "Our own mean-field rate equations, with 15 sites a nm² and nothing fitted to measurements, ran from the clean face for up to 100 cycles. Residues can go on building up for thousands, so even a growth that isn't marked as still changing may later fall, or stop. By-products never return, one with a metal, Si or B but no C or H leaves no faster than its vapour pressure in that functional allows (where it isn't also a reactant, and the calculated solids and 100 Pa of O2 can make it up; RPBE's is often many powers of ten above the others', and can give false etching), and the face keeps its structure. In a cycle, residues stay on top and block the face, and a solid that their chemical potentials favour is only noted. The precursor was also run by itself, on the steps that all its cycles on this face share, and once more with its metal's carbides, nitrides, oxides and phosphides free to grow and one atomic layer of the film within reach. Any carbon of its own can also become graphite, with no barrier, in a third such run, and in no other. In those three its own O, and its N except on a nitride, are crowded as its other fragments are. No other solid has a surface of its own, so the model can miss the growth of an oxide that ends a real window. The cycles ended sooner only where they repeated exactly, or were very slow to integrate. Any others are marked as still changing if their deposit varied by over 5% plus 0.005 atoms a nm² in the last 30, unless they swing. A swing's mean can depend on the time steps. The metal and each calculated compound of the film's two elements can grow, with no barrier to nucleation or to mixing, though a bare metal atom reaches a compound only through its pure solid, and one atomic layer of the earlier film can react in each cycle, or in the whole of a reactant's run by itself. Many windows rest on that depth. Bare foreign adatoms that are under 1e-20 a site name no solid, unless the face also holds islands of them, or bare carbon chains.", "crowding": "A fragment's binding weakens as in DFT's layers of it, or of one with the same two or more atoms other than H, and steeply beyond the densest, which a small cell can make too sharp for a large ligand. Any other, and NH3, is raised by the layer's spreading pressure times its van der Waals footprint, and if it's volatile by at most its binding. Any attraction in DFT's layers is left out, unless single atoms gather into islands. A gas with a calculated vapour pressure counts as volatile above 1e-4 Pa, a sharp switch that can itself start or stop the growth. Only this cycle's own layers lend their curves, so another cycle on this face may crowd the same fragment differently. A molecule that may lie on top of the layer takes almost no room, so one that evaporates slowly can pile up past a layer. A metal complex's saddle is raised as its reactants are, and any other by the mean of its two sides. There are no hydrogen bonds between unlike species, so NH3 and H2O are hindered too much. In 5678 of our rev-vdW-DF2 calculations of a fragment or a saddle in a layer of another, made after this rule was chosen, the mean rise was 0.52 eV, and 0.80 eV by this rule, whose mean error was 0.50 eV (77% of the rises' mean size). 40% of those layers were of O, CO, Cl or F, and 75% on pure metals. A full layer can jam, since a step's products need their whole size in it, which can give a false lack of growth. Growth can be very sensitive to those sizes: making one residue 7% smaller cut one cycle's a hundredfold, and giving fragments that differ only in H their own sizes, in place of one, moved some onsets by over 200 K, in several functionals alike. The model also assumes that H crowds only H, that bare metal atoms crowd only each other, that a co-reactant's own O, N, halogen, Si, B, Al or Zn species crowd only each other (but for O beside a halide or oxide precursor), and that all the rest crowd each other. In DFT's layers those groups do crowd each other. The assumption stands in for a real layer's defects and for reactions on top of it, so the groups' amounts can add up to more than a real face holds. One further run has a single group. Where a layer was calculated in two cells, and its lone fragment binds more strongly in the wider one than in the narrower, that gain is left out, as is any smaller repulsion."}, "checks_against_measurements": ["This model missed our pass mark against published processes (70% of each outcome right, and temperatures within 50 K, better than guessing their median and 75% in order). So did an earlier version, whose cases guided its changes. It ran at its own doses, on flat faces, and is fitted to no case, but wasn't built blind to any. Growth counted, self-limited or not, at any temperature that the paper tried, unless one foreign solid stayed favoured. The figures are rev-vdW-DF2's. Its new cases are too few for a pass. Of 6 processes that grew the metal, it grew it in 3, but all of those are just old cases with one more dose. In 6 that grew an oxide or a nitride, it grew no metal, but nothing else either. For 7 precursors, its temperatures of decomposition were a mean 219 K from the published ones (42% of the absolute temperature; +162 K with its sign), or 120 K (23%; +40 K) if their carbon can become graphite, against 85 K for guessing their median. Many of the published ones are only upper bounds, and one is disputed. On the old cases, which are no test of the changes, it grew the metal in 19 of the 24 that did (RPBE in 4, and rev-vdW-DF2 in 2 if every adsorbate crowds every other), and wrongly in 3 of the 11 that didn't. It was off by 78 K (16%; +58 K) in 18 lowest reported temperatures of growth, against 47 K for guessing, and by 267 K (50%; +255 K) in 8 of decomposition, or 126 K (24%; +37 K) with graphite, against 86 K. Temperatures outside 50 to 650 °C count as those ends, and without graphite 9 of the 15 precursors didn't decompose below 650 °C. Most of the processes that grew the metal burn the ligands of Ru, Rh or Ir, and none confirms the model's growth from a chloride, or of a silicide or an aluminide.", "The model also missed our pass mark on published processes for Co, Cu, Ni, Pt, W and four nitrides, with no silicide or aluminide among them. They were listed beforehand, but the model was then changed after runs on closely related cycles, and a few weren't calculated. In rev-vdW-DF2 it grew the metal in 13 of 15 that did (7 if every adsorbate crowds every other, and 4 in RPBE), though two of those were only a Cu precursor's own decomposition. The count stayed at 13 until more of nitrogen's steps were added, which made it 14, but that came after these results had been seen, so the gain is no test. It grew the metal in just 2 of 12 more that had been set aside as poorer tests. It grew a conducting nitride in 2 of 10 that did, and only from 450 °C. Of 28 that gave an oxide, another nitride or nothing, it wrongly grew the conductor in 11 (4 with that crowding), and nothing in 14. With O₂ or O₃ as the only co-reactant, all 12 processes of Co, Cu, Ni and W really gave oxides, but it gave the metal in 7. It was off by a mean 122 K (23% of the absolute temperature; +89 K with its sign) in 11 lowest reported temperatures of growth, most of all on the nitrides, against 79 K for guessing their median. In 11 temperatures of decomposition, many only bounds and none on Cu or Ni, it was off by 264 K (51%; +264 K), or 135 K (26%; +84 K) with graphite, against 66 K. Those figures count as 650 °C the 2 that didn't grow below that, and the 7 that didn't decompose (1 with graphite).", "Against the tabulated enthalpies of 26 whole reactions of 12 precursors (halides, carbonyls and RuO₄), for each molecule of precursor, the mean absolute error was 1.57 eV (47% of the mean size) in rev-vdW-DF2, 1.59 (47%) in r²SCAN+rVV10, 1.94 (57%) in optB88-vdW and 1.76 (52%) in RPBE. Every one was too far uphill in every method, so the methods' spread doesn't show this error. VASP repeated three of them in all but RPBE, and was a further 0.05 to 0.36 eV uphill (2% to 13% of the error). In rev-vdW-DF2, 93 differences between them of over 0.3 eV (5.1 on average) were 15% off, and 95% had the right sign. So rev-vdW-DF2 missed our pass mark (0.5 eV and 15%). For 3 that burn two precursors' ligands, the mean absolute error was 5.53 eV (8.9% of the mean size) in rev-vdW-DF2, 4.46 (7.1%) in r²SCAN+rVV10, 5.67 (9.1%) in optB88-vdW and 4.88 (7.8%) in RPBE. So rev-vdW-DF2 missed our pass mark (the same).", "Against 15 barriers of small molecules on Ru, Rh, Ir and NiAl, derived from measurements (three are those of functionals that match molecular beams, one of them RPBE), the mean absolute error was 0.41 eV (46% of the mean size) in rev-vdW-DF2, 0.50 (55%) in r²SCAN+rVV10, 0.35 (39%) in optB88-vdW and 0.16 (18%) in RPBE. On average rev-vdW-DF2 put the 7 from the gas 0.56 eV (77%) too low, the 5 splittings on the surface 0.29 eV (31%) too low and the 3 recombinations 0.28 eV (22%) too high. In rev-vdW-DF2, 29 differences between them of over 0.2 eV (0.87 on average) were 58% off, and 86% had the right sign. So rev-vdW-DF2 missed our pass mark (0.2 eV and 25%, with differences under 50% off and 85% right in sign). RPBE met it. Trends between faces are barely tested. No measured case had a halogen, a precursor or a large ligand, or was on Mo or a silicide.", "Against 9 binding energies of H, O and small molecules on Ru, Rh and Ir, derived from measurements, the mean absolute error was 0.33 eV (29% of the mean size) in rev-vdW-DF2, 0.49 (43%) in r²SCAN+rVV10, 0.33 (29%) in optB88-vdW and 0.29 (25%) in RPBE. In rev-vdW-DF2, all of them were too strong. RPBE's error is mostly that of NH₃ and two alkanes, which it binds too weakly or not at all. In rev-vdW-DF2, 7 differences between them of over 0.2 eV (0.61 on average) were 25% off, and 100% had the right sign. So rev-vdW-DF2 missed our pass mark (0.2 eV and 25%, with differences under 50% off and 85% right in sign). Trends between faces are barely tested. No measured case had a halogen, a precursor or a large ligand, or was on Mo or a compound."], "this_network": {"fragments": 95, "steps": {"with a saddle": 168, "with no saddle on their lowest proposed path": 9, "with an estimated top": 15, "dropped, since a fragment of theirs falls apart by itself": 4}, "layers": 13}, "how_steps_are_given": "Each functional's list is the reaction energy and the barrier (electronic, in eV), and log10 of the rate constant per second at 200, 300 and 400 °C. All are for the bare face, and count from reactants that lie apart, so crowding changes them. A rate is the constant times each reactant's coverage, and a landing's is for one site at its dose's pressure. The bonds and the prefactor are rev-vdW-DF2's, and the prefactor goes with the electronic barrier at 300 °C. The lists of fastest steps rank only scissions, chosen transfers and desorption, and not additions or most other reverse steps, which may be faster.", "cycle": {"simulation": "rev-vdW-DF2's at 625 °C", "outcome": "self-limited growth, off the film's composition, with solid C favoured", "its last cycle's balance for each Hf atom, to two figures, without traces but with side reactions, which an endless supply of gas can make huge": "5.7 HfF4(g) + 1.1e+07 (CH3)2NNH2(g) → 0.33 Hf3N4(s) + 4.7 HfF3(g) + 49 HN(CH3)2(g) + 8.6e+06 CH3NCH2(g) + 85000 C2H4(g) + 0.11 C2H6(g) + 1.3 CH3NH2(g) + 1.2e+06 CH2NH(g) + 88 C2H2(g) + 2.9e+06 HCN(g) + 5.5e+06 H2(g) + 330000 N2(g) + 300000 CH3(g) + 64000 CH4(g) + 8.5e+06 NH3(g) + 8.7 HF(g)", "route": "One closed route along that cycle's net flows, for one unit of Hf3N4. Others run beside it, so its net reaction needn't be the balance.", "net": {"reaction": "3 HfF4(g) + 6 (CH3)2NNH2(g) → Hf3N4(s) + 6 CH3NCH2(g) + 2 NH3(g) + 12 HF(g)", "electronic energy, and free energy at 200, 300 and 400 °C with each gas at 1 bar, in eV": {"rev-vdW-DF2": [8.83, 0.63, -0.87, -2.38], "r²SCAN+rVV10": [9.09, 0.89, -0.61, -2.13], "optB88-vdW": [9.0, 0.8, -0.69, -2.21], "RPBE": [9.88, 1.68, 0.18, -1.33]}, "agreement": "The functionals disagree on the sign at 300 °C, where they differ by up to 1.05 eV, or 179% of its mean size."}, "doses": [{"dose": "HfF4", "sum": "3 Hf3N4(s) + 3 HfF4(g) → 12 HfN(s) + 12 F*", "steps": [{"step": "HfF4(g) → HfF4*", "times": "3", "rev-vdW-DF2": [-3.23, 0.0, 3.7, 3.7, 3.6], "r²SCAN+rVV10": [-3.99, 0.0, 3.3, 3.6, 3.6], "optB88-vdW": [-3.47, 0.0, 3.7, 3.7, 3.6], "RPBE": [-2.07, 0.0, 3.7, 3.7, 3.6]}, {"step": "HfF4* → HfF3* + F*", "times": "3", "rev-vdW-DF2": [0.37, 1.23, 0.0, 2.3, 3.9], "r²SCAN+rVV10": [0.34, 1.29, -0.6, 1.8, 3.5], "optB88-vdW": [0.33, 1.2, 0.3, 2.5, 4.1], "RPBE": [0.2, 1.19, 0.4, 2.6, 4.2], "bonds_at_the_saddle": "Hf–F 3.81 Å", "log10_prefactor": 13.1}, {"step": "Hf3N4(s) → 3 HfN(s) + N*", "times": "3", "reaction_energy_eV": {"rev-vdW-DF2": 1.29, "r²SCAN+rVV10": 1.35, "optB88-vdW": 1.24, "RPBE": 0.97}}, {"step": "HfF3* + N* → HfNF3*", "times": "3", "rev-vdW-DF2": [-2.65, 0.49, 7.2, 8.1, 8.8], "r²SCAN+rVV10": [-2.71, 0.63, 5.8, 7.0, 7.8], "optB88-vdW": [-2.59, 0.52, 6.9, 7.9, 8.6], "RPBE": [-2.42, 0.54, 6.7, 7.7, 8.4], "bonds_at_the_saddle": "Hf–N 3.00 Å", "log10_prefactor": 12.5}, {"step": "HfNF3* → HfNF2* + F*", "times": "3", "rev-vdW-DF2": [0.61, 1.23, -0.1, 2.2, 3.8], "r²SCAN+rVV10": [0.71, 1.36, -1.5, 1.0, 2.8], "optB88-vdW": [0.6, 1.24, -0.2, 2.1, 3.8], "RPBE": [0.46, 1.23, 0.0, 2.2, 3.8], "bonds_at_the_saddle": "Hf–F 3.72 Å", "log10_prefactor": 13.0}, {"step": "HfNF2* → HfNF* + F*", "times": "3", "rev-vdW-DF2": [0.38, 1.21, 0.3, 2.6, 4.1], "r²SCAN+rVV10": [0.27, 1.15, 1.0, 3.1, 4.6], "optB88-vdW": [0.29, 1.12, 1.3, 3.4, 4.8], "RPBE": [0.17, 1.12, 1.2, 3.3, 4.8], "bonds_at_the_saddle": "Hf–F 3.66 Å", "log10_prefactor": 13.2}, {"step": "HfNF* → HfN* + F*", "times": "3", "rev-vdW-DF2": [0.4, 1.11, 0.9, 3.0, 4.4], "r²SCAN+rVV10": [0.47, 1.2, -0.1, 2.1, 3.7], "optB88-vdW": [0.39, 1.1, 1.0, 3.0, 4.5], "RPBE": [0.26, 1.11, 0.9, 2.9, 4.4], "bonds_at_the_saddle": "Hf–F 3.52 Å", "log10_prefactor": 12.7}, {"step": "HfN* → HfN(s), as at a kink, with no saddle by assumption", "times": "3", "reaction_energy_eV": {"rev-vdW-DF2": -3.27, "r²SCAN+rVV10": -3.31, "optB88-vdW": -3.12, "RPBE": -2.89}}]}, {"dose": "(CH3)2NNH2", "sum": "12 HfN(s) + 6 (CH3)2NNH2(g) + 12 F* → 4 Hf3N4(s) + 6 CH3NCH2(g) + 2 NH3(g) + 12 HF(g)", "steps": [{"step": "(CH3)2NNH2(g) → (CH3)2NNH2*", "times": "6", "rev-vdW-DF2": [-1.43, 0.0, 5.0, 5.0, 4.9], "r²SCAN+rVV10": [-1.62, 0.0, 5.0, 5.0, 4.9], "optB88-vdW": [-1.54, 0.0, 5.0, 5.0, 4.9], "RPBE": [-0.29, 0.0, 2.4, 2.1, 1.9]}, {"step": "(CH3)2NNH2* → CH3N(CH3)NH* + H*", "times": "6", "rev-vdW-DF2": [-0.84, 0.62, 7.7, 8.6, 9.2], "r²SCAN+rVV10": [-1.16, 0.58, 8.0, 8.8, 9.4], "optB88-vdW": [-1.01, 0.65, 7.3, 8.2, 8.9], "RPBE": [-1.01, 0.66, 7.2, 8.2, 8.9], "bonds_at_the_saddle": "N–H 1.39 Å", "log10_prefactor": 14.0}, {"step": "CH3N(CH3)NH* → N(CH3)2* + NH*", "times": "6", "rev-vdW-DF2": [-1.0, 0.79, 6.0, 7.4, 8.3], "r²SCAN+rVV10": [-1.3, 0.76, 6.3, 7.6, 8.5], "optB88-vdW": [-1.19, 0.7, 6.9, 8.1, 9.0], "RPBE": [-1.46, 0.74, 6.5, 7.8, 8.7], "bonds_at_the_saddle": "N–N 1.93 Å", "log10_prefactor": 14.3}, {"step": "N(CH3)2* → CH3NCH2* + H*", "times": "6", "rev-vdW-DF2": [0.17, 0.8, 4.2, 5.6, 6.5], "r²SCAN+rVV10": [-0.11, 0.85, 3.7, 5.1, 6.1], "optB88-vdW": [0.03, 0.78, 4.5, 5.8, 6.7], "RPBE": [0.11, 0.99, 2.2, 3.9, 5.1], "bonds_at_the_saddle": "C–H 2.09 Å", "log10_prefactor": 12.6}, {"step": "CH3NCH2* → CH3NCH2(g)", "times": "6", "rev-vdW-DF2": [1.97, 1.97, -3.6, 0.0, 2.5], "r²SCAN+rVV10": [2.43, 2.43, -8.5, -4.1, -1.0], "optB88-vdW": [2.15, 2.15, -5.5, -1.6, 1.1], "RPBE": [1.34, 1.34, 3.1, 5.5, 7.2], "log10_prefactor": 17.3}, {"step": "2 NH* → NH2* + N*", "times": "2", "rev-vdW-DF2": [0.31, 0.72, 5.0, 6.1, 6.9], "r²SCAN+rVV10": [0.36, 0.76, 4.6, 5.8, 6.7], "optB88-vdW": [0.39, 0.82, 3.9, 5.3, 6.2], "RPBE": [0.72, 1.11, 0.9, 2.7, 4.0], "bonds_at_the_saddle": "N–H 1.33 Å, N–H 1.31 Å", "log10_prefactor": 12.5}, {"step": "NH2* + NH* → NH3* + N*", "times": "2", "rev-vdW-DF2": [1.4, 1.4, -1.7, 1.1, 3.0], "r²SCAN+rVV10": [1.51, 1.51, -2.9, 0.1, 2.2], "optB88-vdW": [1.45, 1.45, -2.3, 0.6, 2.6], "RPBE": [1.52, 1.52, -2.9, 0.0, 2.1], "bonds_at_the_saddle": "N–H 1.44 Å, N–H 1.26 Å", "log10_prefactor": 13.4}, {"step": "3 HfN(s) + N* → Hf3N4(s)", "times": "4", "reaction_energy_eV": {"rev-vdW-DF2": -1.29, "r²SCAN+rVV10": -1.35, "optB88-vdW": -1.24, "RPBE": -0.97}}, {"step": "NH3* → NH3(g)", "times": "2", "rev-vdW-DF2": [1.07, 1.07, 4.5, 6.3, 7.5], "r²SCAN+rVV10": [1.17, 1.17, 3.4, 5.4, 6.7], "optB88-vdW": [1.11, 1.11, 4.1, 5.9, 7.2], "RPBE": [0.59, 0.59, 9.6, 10.5, 11.1], "log10_prefactor": 15.7}, {"step": "F* + H* → HF(g)", "times": "12", "note": "No minimum was found for HF*, whose pieces stand for it.", "rev-vdW-DF2": [2.79, 2.79, -15.1, -9.9, -6.2], "r²SCAN+rVV10": [3.29, 3.29, -20.5, -14.3, -10.0], "optB88-vdW": [3.04, 3.04, -17.7, -12.0, -8.0], "RPBE": [2.66, 2.66, -13.8, -8.7, -5.2], "log10_prefactor": 14.7}]}]}, "competing_reactions": {"fastest_steps_of_each_reactant_and_ligand": {"HfF4*": [{"step": "HfF4* → HfF3* + F*", "values": "as above"}, {"step": "HfF4* + H* → HfF3* + F* + H*", "note": "Its top isn't a converged saddle, but is held where a learned potential's was. No minimum was found for HF*, whose pieces stand for it.", "rev-vdW-DF2": [0.37, 2.67, -15.2, -10.2, -6.6], "r²SCAN+rVV10": [0.34, 3.04, -19.2, -13.4, -9.3], "optB88-vdW": [0.33, 2.84, -17.0, -11.6, -7.8], "RPBE": [0.2, 2.6, -14.5, -9.5, -6.0], "log10_prefactor": 13.4}, {"step": "HfF4* → HfF4(g)", "rev-vdW-DF2": [3.23, 3.23, -16.5, -10.6, -6.6], "r²SCAN+rVV10": [3.99, 3.99, -24.5, -17.3, -12.2], "optB88-vdW": [3.47, 3.47, -19.0, -12.7, -8.4], "RPBE": [2.07, 2.07, -4.0, -0.4, 2.2], "log10_prefactor": 17.8}], "(CH3)2NNH2*": [{"step": "(CH3)2NNH2* → N(CH3)2* + NH2*", "rev-vdW-DF2": [-2.49, 0.25, 11.4, 11.8, 12.1], "r²SCAN+rVV10": [-2.87, 0.29, 11.1, 11.5, 11.8], "optB88-vdW": [-2.67, 0.2, 11.9, 12.2, 12.4], "RPBE": [-2.81, 0.24, 11.5, 11.9, 12.1], "bonds_at_the_saddle": "N–N 1.72 Å", "log10_prefactor": 14.0}, {"step": "(CH3)2NNH2* → CH3N(CH3)NH* + H*", "values": "as above"}, {"step": "(CH3)2NNH2* → (CH3)2NNH2(g)", "rev-vdW-DF2": [1.43, 1.43, 3.5, 6.0, 7.7], "r²SCAN+rVV10": [1.62, 1.62, 1.4, 4.2, 6.2], "optB88-vdW": [1.54, 1.54, 2.3, 5.0, 6.8], "RPBE": [0.29, 0.29, 13.0, 13.1, 13.1], "log10_prefactor": 18.5}]}, "the_precursor_alone": {"about": "One dose and purge of the precursor on the clean face at 400 °C, in rev-vdW-DF2's simulation.", "gases_given_off_less_taken_up_per_nm2": {"HfF4(g)": -3.5, "HfF3(g)": 0.0072}, "left_on_each_nm2": {"HfF4*": 3.5}, "one_of_its_routes": "HfF4(g) → HfF4*", "steps": [{"step": "HfF4(g) → HfF4*", "values": "as above"}]}, "by_thermodynamics": {"about": "Each reactant's most favourable overall reaction by itself or with the film, whatever its rate, among the calculated solids and this network's gases, by rev-vdW-DF2's free energy at 300 °C.", "HfF4": {"reaction": "HfF4(g) → HfF4(s)", "electronic energy, and free energy at 200, 300 and 400 °C with each gas at 1 bar, in eV": {"rev-vdW-DF2": [-1.99, -0.91, -0.7, -0.5], "r²SCAN+rVV10": [-2.72, -1.64, -1.43, -1.23], "optB88-vdW": [-2.29, -1.21, -1.0, -0.8], "RPBE": [-0.54, 0.53, 0.74, 0.95]}, "agreement": "The functionals disagree on the sign at 300 °C, where they differ by up to 2.17 eV, or 224% of its mean size."}, "(CH3)2NNH2": {"reaction": "6 HfN(s) + (CH3)2NNH2(g) → 2 Hf3N4(s) + 2 CH4(g)", "electronic energy, and free energy at 200, 300 and 400 °C with each gas at 1 bar, in eV": {"rev-vdW-DF2": [-3.54, -4.15, -4.24, -4.33], "r²SCAN+rVV10": [-4.45, -5.06, -5.15, -5.24], "optB88-vdW": [-3.92, -4.53, -4.62, -4.71], "RPBE": [-3.03, -3.64, -3.73, -3.82]}, "agreement": "The functionals agree on the sign at 300 °C, where they differ by up to 1.42 eV, or 32% of its mean size."}}, "decomposition_in_the_gas": {"method": "Single points in Gaussian bases in our DFT code, on PBE0-D3(BJ) structures, for the single steps that a search with the learned potential OrbMol-v2 found likeliest. Saddles have transition-state theory's rates, and bonds that break without one a ceiling, from rejoining at every collision. The rates are for 10 Pa of the vapour in 100 Pa of N2, and are forward ones alone, so less is lost where the products rejoin. Surfaces, chains and routes of several steps aren't counted, and can be far faster. Against 5 measured rates of silanes' and aluminium alkyls' eliminations at high pressure, the rates were off by a mean factor of 18.1 in ωB97M-V, 19.8 in PBE0-D3(BJ) and 86.0 in r²SCAN-D4. As free-energy barriers, in ωB97M-V, 8 differences between them of over 0.2 eV (0.68 on average) were 29% off, and 100% had the right sign. So ωB97M-V missed our pass mark (tenfold, with differences under 50% off and 85% right in sign). No transition metal's rate was checked, nor the slowing at low pressure. These rates aren't in the simulation.", "HfF4": {"fastest_at_400_°C": "HfF4 → HfF3 + F", "doubts": ["Some of these results are doubtful; see the notes after them."], "log10 of a ceiling on the calculated channels' forward rate per second at 200, 300 and 400 °C": {"ωB97M-V": [-55.9, -43.1, -34.3], "PBE0-D3(BJ)": [-54.0, -41.6, -33.0], "r²SCAN-D4": [-55.5, -42.9, -34.1], "ωB97M(2)": [-55.4, -42.7, -33.9], "CCSD(T)": [-57.0, -43.9, -35.0]}, "notes_on_the_results": {"doubts": ["The splitting of Hf2F8 isn't counted as decomposition. In ωB97M-V, 4.24% of the formula units in 10 Pa are single HfF4 at 100 °C, and 100% at 400 °C. The total lacks their reactions with each other, and the oligomers' own channels."]}}, "(CH3)2NNH2": {"fastest_at_400_°C": "(CH3)2NNH2 → N(CH3)2 + NH2", "log10 of a ceiling on the calculated channels' forward rate per second at 200, 300 and 400 °C": {"ωB97M-V": [-9.6, -4.9, -1.7], "PBE0-D3(BJ)": [-8.5, -4.0, -1.1], "r²SCAN-D4": [-6.3, -2.5, 0.1], "ωB97M(2)": [-10.2, -5.3, -2.0], "CCSD(T)": [-9.4, -4.7, -1.6]}}}}, "simulated_growth": {"about": "Simulated every 25 °C. Growth is the metal's atoms a nm² in the last cycle, and counts from 0.15. It's unlimited, as in chemical vapour deposition, if it's over 30 or if a dose of the precursor by itself still deposits over a quarter as much after 200 to 1,900 s of it, on the shared steps, which lack any traps or routes that this cycle's add. That deposit may then still be changing, by tenfold or more. What one reactant deposits otherwise is named at about that share, and etching is a net loss of the metal. Such rates assume an endless supply of gas. Self-limited growth needn't be saturated, since the cycle may clear the residues that stop a reactant by itself. A window is where growth is self-limited, the metal's share of the deposit is within 9 at.% of the film's, the precursor doesn't go on depositing with its residues, and no foreign solid is named. One is named only if it's favoured at the end of every dose (in unlimited growth, of the precursor's), among the elements and the incomplete set of compounds, nearly all binary, that were calculated. The face also has to hold over one atom a nm² of each of its foreign elements, even if only in whole ligands, so a solid may be favoured within a window too. Of several, the one that gains most for each of its atoms is named, though another may be more stable. Where the cycles swing, and no solid passes that test in all of them, one that passes it in over half of them is named. Here a deposit with over 7 N for 6 Hf is off the film's composition too, since Hf3N4 would otherwise count as HfN. All four functionals put every checked deposition from a halide, a carbonyl or RuO4 too far uphill, by about half of its enthalpy's mean size, so a lack of growth, or etching, may be false even where they agree.", "doubt": "On a nitride the model has only some of the states through which a real cycle may run, and the metal has to lose its halogens and organic ligands before it joins the film. That can decide the outcome, so a lack of growth may be false. In rev-vdW-DF2 a deposit of another composition grows at 625 to 650 °C, which doesn't count as the film. At 625 °C the solids gain 1.3 N for each Hf. In rev-vdW-DF2 HfF4's dose is over 10,000 times its vapour pressure at 50 to 225 °C, so it would probably just condense there. The model doesn't let it, so any growth there may be false.", "rev-vdW-DF2": {"outcomes": {"50 to 475 °C": "no growth of HfN", "500 to 600 °C": "no growth of HfN, with solid C favoured", "625 to 650 °C": "self-limited growth, off the film's composition, with solid C favoured"}, "°C": [100, 150, 200, 250, 300, 350, 400], "Hf in a cycle": [0, 0, 0, 0, 0, 0, 0], "N in a cycle": [0, 0.0092, 0, 0, 0, 0, 0], "Hf from the precursor alone": [0, 0, 0, 0, 0, 0, 0], "still_changing_in_the_last_cycle": "475 °C", "at_400_°C_where_the_cycles_give_no_growth": {"left_on_each_nm2": {"Hf(NH)F4*": 3.2}}}, "r²SCAN+rVV10": {"outcomes": {"50 to 600 °C": "no growth of HfN", "625 to 650 °C": "no growth of HfN, with solid C favoured"}, "°C": [100, 150, 200, 250, 300, 350, 400], "Hf in a cycle": [0, 0, 0, 0, 0, 0, 0], "N in a cycle": [0, 0, 0, 0, 0, 0, 0], "Hf from the precursor alone": [0, 0, 0, 0, 0, 0, 0], "at_400_°C_where_the_cycles_give_no_growth": {"left_on_each_nm2": {"Hf(NH)F4*": 3.2}}}, "optB88-vdW": {"outcomes": {"50 to 500 °C": "no growth of HfN", "525 to 625 °C": "no growth of HfN, with solid C favoured", "650 °C": "self-limited growth, off the film's composition, with solid C favoured"}, "°C": [100, 150, 200, 250, 300, 350, 400], "Hf in a cycle": [0, 0, 0, 0, 0, 0, 0], "N in a cycle": [0, 0.024, 0, 0, 0, 0, 0], "Hf from the precursor alone": [0, 0, 0, 0, 0, 0, 0], "still_changing_in_the_last_cycle": "150 °C", "at_400_°C_where_the_cycles_give_no_growth": {"left_on_each_nm2": {"Hf(NH)F4*": 3.2}}}, "RPBE": {"outcomes": {"50 to 650 °C": "no growth of HfN"}, "°C": [100, 150, 200, 250, 300, 350, 400], "Hf in a cycle": [0, 0, 0, 0, 0, 0, 0], "N in a cycle": [0, 0, 0, 0, 0, 0, 0], "Hf from the precursor alone": [0, 0, 0, 0, 0, 0, 0], "at_400_°C_where_the_cycles_give_no_growth": {"left_on_each_nm2": {"Hf(NH)F4*": 2.4, "F*": 2.2}}}, "rev-vdW-DF2, if every adsorbate crowds every other": {"50 to 450 °C": "no growth of HfN", "475 to 550 °C": "self-limited growth, off the film's composition", "575 to 650 °C": "self-limited growth, off the film's composition, with solid C favoured"}, "rev-vdW-DF2, if a metal atom can join or leave the film with one halogen, as at a kink": {"50 to 450 °C": "no growth of HfN", "475 to 600 °C": "no growth of HfN, with solid C favoured", "625 to 650 °C": "self-limited growth, off the film's composition, with solid C favoured"}}, "one_simulated_cycle": {"about": "Cycle 4 of rev-vdW-DF2's simulation at 625 °C, on each nm². Only the largest amounts are given.", "doses": [{"dose": "HfF4", "gases_given_off_less_taken_up": {"HfF4(g)": -1.3, "HfF3(g)": 1.1}, "left_after_its_purge": {"CN*": 3.5, "F*": 1.9}, "change_in_solids": {"HfN(s)": 0.88, "Hf3N4(s)": -0.23}}, {"dose": "(CH3)2NNH2", "gases_given_off_less_taken_up": {"(CH3)2NNH2(g)": -2500000, "CH3NCH2(g)": 2000000, "NH3(g)": 1900000, "H2(g)": 1200000, "HCN(g)": 660000, "CH2NH(g)": 280000, "N2(g)": 74000}, "left_after_its_purge": {"CN*": 3.5}, "change_in_solids": {"HfN(s)": -0.88, "Hf3N4(s)": 0.3}}]}, "simulated_window_up_to_400_°C": {"rev-vdW-DF2": "none", "r²SCAN+rVV10": "none", "optB88-vdW": "none", "RPBE": "none", "agreement": "No functional has one.", "rev-vdW-DF2, if every adsorbate crowds every other": "none", "rev-vdW-DF2, if a metal atom can join or leave the film with one halogen, as at a kink": "none"}}